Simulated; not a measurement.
{"formula": "Na2Ca3I8", "space_group": "C2/m", "property": "Bader charges", "method": {"name": "r²SCAN+rVV10, with Bader's analysis of the density", "program": "our DFT code", "known_error": "In our tests on over 100 crystals, our DFT code's and VASP's mean charges of an element differed by 0.01 e in the median, and by about 0.3 e at most, in perchlorates, where our DFT code's match a calculation with all the electrons."}, "notes": ["A Bader charge is not an oxidation state: in a salt it's usually smaller, and in an alloy it also counts how the atoms share the space.", "Our own script averages the atoms' charges, and gives any maximum of the density on a bond between two like atoms of a non-metal or metalloid to those atoms.", "The values leave out spin–orbit coupling.", "The remaining notes are on the crystal's structure and ground state.", "The gap of a halide in r²SCAN+rVV10 is typically 25 to 35% too narrow, by our tests.", "With spin–orbit coupling a gap in r²SCAN+rVV10 is usually too narrow, so it needn't be nearer the real one than the gap without."], "caution": "The crystal's structure or ground state is in some doubt; see the notes after the results.", "structure": {"cell": {"a": 14.514, "b": 9.037, "c": 7.749, "beta": 91.28}, "sites": [["Na", "4i", 0.274, 0, 0.9816], ["Ca", "2a", 0, 0, 0], ["Ca", "4h", 0, 0.2548, 0.5], ["I", "4i", 0.1226, 0, 0.3357], ["I", "4i", 0.3758, 0, 0.64], ["I", "8j", 0.1256, 0.2373, 0.8347]], "relaxed_in": "r²SCAN+rVV10", "starting_structure": "a calculated one from the Alexandria database"}, "values": {"mean_charges_e": {"Na": 0.87, "Ca": 1.52, "I": -0.79}, "mean_basin_volumes_Å3": {"Na": 10.4, "Ca": 14.6, "I": 54.8}}, "ground_state": {"method": "r²SCAN+rVV10", "program": "our DFT code", "energy_above_hull_meV_per_atom": 27, "magnetic_order": "none"}, "notes_on_the_results": {"notes": ["The remaining notes are on the crystal's structure and ground state.", "The crystal's relaxation moved far from the starting structure."]}, "run_times": {"this_property": ["Our DFT code, r²SCAN+rVV10 single point with Bader charges (13 atoms, 80 k-points): 23 s on 16 vCPUs (Intel Xeon)."]}}